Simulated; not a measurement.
{"material": "amorphous SiO₂/largely crystalline HfO₂ with an oxide layer of 50% Ag and 50% Tl", "family": "dipole layers between amorphous silica and largely crystalline hafnia", "design": {"dopant": "Ag", "codopant": "Tl", "share": 50}, "added_cations_1e14_per_cm2": {"Ag": 3.63, "Tl": 3.63}, "method": "Learned potentials made this structure. NEP89 quenched the two films, and PET-MAD relaxed them, and then, with every mass set to 25 u, melted the middle of the stack at 5000 K, held it at 3200 K for 4.5 ps, cooled it to 1400 K in 9 ps and then to 100 K, and relaxed it. r²SCAN at 500 eV (PAW, Γ point, dipole correction) then relaxed it for up to 12 steps, towards 0.12 eV/Å. Atoms tagged 0 stayed where the potentials put them, and those tagged 2 moved as one body. The undoped stacks' and crystalline oxides' values were calculated beforehand in the DFT code, with the same PAW files. A threshold shift is the vacuum step of a blank, which is the same stack with a layer of HfO₂, less this stack's.", "check_against_measurements": "This method missed its check: for six elements, differences between mean shifts were 0.32 V off, where 0.25 was allowed and predicting no change gives 0.44. That supports a large change's direction, and not its size. The other quantities are unchecked. No measured shift was compared for Ag. No measured shift was compared for Tl.", "limits": "There is no silicon channel, gate metal or fixed charge, and the layer was put at the interface by hand. The potentials have no explicit long-range electrostatics. PET-MAD's energies favour large dipoles more than r²SCAN's do, so it probably exaggerates differences between layers. The slab's free faces can set its gap. The melt's height is fixed by an assumed volume for each oxide, which the added thickness mostly repeats.", "note": "This is one small glass. Its step scatters from glass to glass by 0.6 to 1.2 V, depending on the layer, so only the mean of many is a prediction. A state's shares are as the DFT code divides it among the atoms, and another division would give other shares.", "zero_of_the_shifts": "The blank only adds HfO₂ to HfO₂, which should shift nothing, yet its vacuum step lies 0.26 ± 0.05 V from that of the stack with no layer, for an unknown cause. So the zero of these shifts is unsure by about that much, and those from the blank were mostly more negative than the measured ones.", "threshold_shift_of_all_cells_V": {"mean": -0.949, "standard_error": 0.081, "cells": 123, "mean_from_the_stack_with_no_layer": -0.672}, "r2SCAN": {"vacuum_step_hafnia_less_silica_eV": -1.485, "slab_gap_eV": 3.08, "highest_filled_state_shares": {"O": 0.44, "Si": 0.02, "Hf": 0.01, "Ag": 0.49, "Tl": 0.04}, "lowest_empty_state_shares": {"O": 0.33, "Si": 0.01, "Hf": 0.05, "Ag": 0.32, "Tl": 0.28}, "threshold_shift_V": -0.438, "largest_force_left_eV_per_angstrom": 0.085, "dopants": {"Ag": {"effective_coordination_number": 3.05, "oxygen_bond_angstrom": 2.252, "share_of_its_oxygens_on_Si": 0.42, "share_of_its_oxygens_on_Hf": 0.75}, "Tl": {"effective_coordination_number": 3.4, "oxygen_bond_angstrom": 2.677, "share_of_its_oxygens_on_Si": 0.62, "share_of_its_oxygens_on_Hf": 0.56}}, "Si_O_Si_bridges": 43, "oxygens_on_one_Si": 10, "O_O_bonds": 0}, "structure_from_the_learned_potentials": {"cell_angstrom": [10.5, 10.5, 29.0], "elements": "O O O O O Si O Si O O O O Si O Si O Si O Si O O O O Si O Si Si Si O Si O O O Si O Si Si O Si Si O O Si O O Si O Si O O O O O O O Si Si O O O O Si O O O O O O Si O O Si O O O O Hf O Hf Hf Hf Hf O O O O O O O Hf O O O O O O Hf O Hf Hf O O O O O O Hf O O O O Hf O Hf O O O Hf O Hf O O O O Hf O O O O O Hf Hf Hf O O Hf Hf O O Hf O Hf Hf Hf Ag Ag O O Ag Ag Tl O Tl Tl Tl O", "tags": "111010001010100110011111111010010001111111010010001100111010000001000010112111222221212221211121221211112122112121212222221122122212111112112112111111111111", "positions_angstrom": [[3.449, 2.036, 9.871], [2.477, 7.484, 9.742], [6.69, 6.842, 12.212], [7.817, 4.798, 8.074], [1.392, 5.618, 11.156], [1.522, 1.25, 6.323], [5.402, 3.393, 7.817], [4.64, 0.647, 6.454], [9.231, 1.008, 12.209], [2.52, 8.545, 5.503], [3.688, 4.951, 9.742], [1.077, 5.396, 6.804], [4.238, 0.674, 9.503], [9.558, 6.74, 8.035], [8.636, 4.002, 6.917], [9.419, 1.127, 9.367], [2.854, 6.134, 10.556], [3.071, 0.876, 6.209], [10.462, 2.067, 8.676], [6.791, 0.117, 12.737], [8.876, 5.623, 16.098], [7.876, 6.893, 9.968], [4.896, 1.98, 12.772], [10.343, 5.077, 11.328], [1.317, 1.449, 11.739], [7.766, 4.478, 16.445], [5.228, 0.428, 12.377], [1.106, 8.886, 6.22], [10.252, 3.659, 12.157], [4.436, 5.568, 5.822], [0.708, 10.421, 5.76], [0.961, 2.955, 9.749], [4.964, 9.688, 5.82], [10.241, 6.297, 6.615], [1.336, 2.779, 5.717], [8.361, 10.203, 12.696], [5.247, 6.125, 12.513], [0.314, 2.034, 14.12], [4.206, 3.443, 12.848], [10.49, 2.023, 12.54], [3.938, 6.632, 11.666], [9.589, 4.906, 9.914], [2.011, 4.146, 6.35], [6.353, 4.287, 15.722], [1.316, 8.785, 7.847], [4.153, 4.334, 8.301], [2.863, 3.451, 11.892], [5.995, 3.208, 6.292], [0.04, 7.7, 5.837], [4.352, 5.691, 7.442], [9.399, 6.257, 12.064], [5.917, 8.366, 19.779], [7.597, 3.036, 6.187], [9.241, 5.176, 5.948], [3.024, 10.101, 9.528], [2.145, 2.488, 10.764], [8.132, 7.204, 11.563], [9.753, 3.099, 7.658], [8.482, 8.797, 11.801], [5.626, 4.54, 5.428], [3.855, 8.33, 7.742], [4.02, 8.399, 6.112], [4.667, 7.1, 5.376], [5.421, 1.825, 5.688], [1.115, 1.322, 7.868], [5.239, 0.311, 10.715], [2.792, 3.655, 7.703], [5.012, 0.698, 8.038], [2.661, 8.774, 8.764], [3.067, 4.83, 5.308], [4.944, 6.488, 14.038], [8.626, 5.834, 9.003], [4.196, 10.017, 13.181], [9.538, 3.104, 19.391], [2.256, 2.007, 23.691], [3.613, 5.09, 17.615], [3.899, 9.245, 19.529], [5.64, 6.765, 16.547], [7.506, 8.404, 23.264], [2.255, 5.818, 22.169], [0.506, 8.405, 23.267], [0.506, 3.154, 23.266], [7.506, 6.931, 21.876], [9.149, 0.373, 20.014], [0.505, 9.656, 21.682], [4.55, 2.71, 18.408], [0.507, 1.683, 21.876], [5.757, 7.259, 23.69], [0.506, 4.406, 21.684], [5.906, 6.775, 18.457], [9.254, 9.698, 23.637], [0.343, 7.696, 16.973], [2.271, 5.625, 20.036], [0.198, 0.58, 17.913], [9.255, 2.007, 23.69], [8.533, 3.003, 16.676], [4.007, 8.404, 23.267], [7.505, 1.682, 21.876], [4.525, 5.35, 15.664], [5.755, 5.818, 22.168], [3.996, 7.405, 18.627], [2.094, 3.09, 19.37], [5.755, 5.241, 19.927], [7.441, 5.128, 17.977], [2.256, 7.258, 23.692], [1.948, 8.517, 18.897], [5.755, 0.569, 22.166], [9.256, 7.257, 23.692], [5.639, 0.353, 20.082], [9.589, 8.354, 19.409], [4.004, 4.404, 21.685], [0.556, 9.816, 19.486], [7.505, 9.655, 21.68], [2.223, 6.821, 17.682], [4.004, 9.654, 21.683], [7.162, 2.425, 18.988], [2.253, 9.699, 23.64], [2.255, 0.569, 22.167], [0.506, 6.932, 21.877], [9.256, 0.569, 22.165], [5.756, 2.008, 23.691], [5.755, 4.45, 23.642], [7.502, 0.098, 17.916], [9.24, 5.62, 19.94], [7.506, 3.154, 23.267], [4.006, 1.682, 21.877], [0.621, 5.436, 17.952], [4.005, 6.931, 21.88], [7.504, 4.405, 21.683], [2.253, 4.449, 23.643], [7.712, 4.152, 19.69], [9.256, 5.818, 22.167], [7.737, 9.269, 19.51], [5.319, 4.514, 12.291], [7.644, 7.786, 18.023], [5.672, 1.136, 18.342], [3.778, 4.219, 19.428], [9.255, 4.447, 23.64], [2.326, 0.196, 20.096], [8.968, 1.568, 18.209], [5.756, 9.7, 23.639], [0.636, 4.355, 19.618], [9.405, 6.721, 17.904], [4.006, 3.154, 23.268], [8.83, 1.38, 15.216], [10.048, 8.832, 15.464], [8.795, 9.901, 14.221], [2.873, 6.809, 15.817], [2.422, 1.347, 17.849], [3.419, 8.418, 14.417], [0.586, 4.61, 14.899], [3.778, 3.865, 14.359], [8.173, 9.908, 8.612], [6.384, 8.738, 15.27], [2.487, 0.991, 14.795], [4.289, 10.253, 17.847]]}, "structure_after_r2SCAN": {"cell_angstrom": [10.5, 10.5, 29.0], "elements": "O O O O O Si O Si O O O O Si O Si O Si O Si O O O O Si O Si Si Si O Si O O O Si O Si Si O Si Si O O Si O O Si O Si O O O O O O O Si Si O O O O Si O O O O O O Si O O Si O O O O Hf O Hf Hf Hf Hf O O O O O O O Hf O O O O O O Hf O Hf Hf O O O O O O Hf O O O O Hf O Hf O O O Hf O Hf O O O O Hf O O O O O Hf Hf Hf O O Hf Hf O O Hf O Hf Hf Hf Ag Ag O O Ag Ag Tl O Tl Tl Tl O", "tags": "111010001010100110011111111010010001111111010010001100111010000001000010112111222221212221211121221211112122112121212222221122122212111112112112111111111111", "positions_angstrom": [[3.477, 2.027, 9.874], [2.496, 7.49, 9.758], [6.696, 6.778, 12.202], [7.817, 4.798, 8.074], [1.395, 5.598, 11.153], [1.522, 1.25, 6.323], [5.402, 3.393, 7.817], [4.64, 0.647, 6.454], [9.275, 0.934, 12.246], [2.52, 8.545, 5.503], [3.69, 4.947, 9.741], [1.077, 5.396, 6.804], [4.248, 0.658, 9.502], [9.558, 6.74, 8.035], [8.636, 4.002, 6.917], [9.424, 1.132, 9.382], [2.857, 6.126, 10.559], [3.071, 0.876, 6.209], [10.462, 2.067, 8.676], [6.828, 0.067, 12.713], [8.949, 5.398, 16.099], [7.874, 6.88, 9.97], [4.897, 1.899, 12.722], [10.352, 5.038, 11.313], [1.33, 1.408, 11.69], [7.829, 4.257, 16.424], [5.259, 0.347, 12.354], [1.106, 8.886, 6.22], [10.256, 3.606, 12.122], [4.436, 5.568, 5.822], [0.708, 10.421, 5.76], [0.976, 2.955, 9.732], [4.964, 9.688, 5.82], [10.241, 6.297, 6.615], [1.336, 2.779, 5.717], [8.391, 10.13, 12.713], [5.262, 6.048, 12.5], [0.39, 2.008, 14.092], [4.224, 3.365, 12.808], [10.525, 1.98, 12.526], [3.944, 6.588, 11.686], [9.598, 4.903, 9.899], [2.011, 4.146, 6.35], [6.434, 4.098, 15.657], [1.316, 8.785, 7.847], [4.153, 4.334, 8.301], [2.864, 3.419, 11.884], [5.995, 3.208, 6.292], [0.04, 7.7, 5.837], [4.352, 5.691, 7.442], [9.397, 6.201, 12.066], [6.008, 8.107, 19.772], [7.597, 3.036, 6.187], [9.241, 5.176, 5.948], [3.016, 10.107, 9.519], [2.153, 2.469, 10.741], [8.138, 7.154, 11.568], [9.753, 3.099, 7.658], [8.496, 8.74, 11.8], [5.626, 4.54, 5.428], [3.855, 8.33, 7.742], [4.02, 8.399, 6.112], [4.667, 7.1, 5.376], [5.421, 1.825, 5.688], [1.115, 1.322, 7.868], [5.262, 0.25, 10.689], [2.792, 3.655, 7.703], [5.012, 0.698, 8.038], [2.661, 8.774, 8.764], [3.067, 4.83, 5.308], [4.992, 6.36, 14.039], [8.626, 5.834, 9.003], [4.241, 9.925, 13.164], [9.642, 2.864, 19.336], [2.354, 1.727, 23.666], [3.749, 4.879, 17.596], [3.993, 9.023, 19.498], [5.747, 6.572, 16.528], [7.604, 8.125, 23.239], [2.352, 5.538, 22.144], [0.603, 8.126, 23.241], [0.604, 2.874, 23.241], [7.604, 6.652, 21.851], [9.244, 0.119, 19.989], [0.603, 9.376, 21.656], [4.682, 2.482, 18.407], [0.604, 1.403, 21.851], [5.854, 6.98, 23.665], [0.604, 4.126, 21.658], [5.982, 6.53, 18.45], [9.351, 9.419, 23.612], [0.407, 7.472, 16.924], [2.368, 5.376, 20.009], [0.286, 0.336, 17.882], [9.352, 1.727, 23.665], [8.577, 2.779, 16.684], [4.104, 8.125, 23.242], [7.602, 1.402, 21.851], [4.615, 5.181, 15.644], [5.853, 5.538, 22.143], [4.088, 7.197, 18.592], [2.196, 2.855, 19.311], [5.849, 5.001, 19.929], [7.468, 4.86, 17.956], [2.353, 6.978, 23.667], [2.024, 8.276, 18.877], [5.852, 0.289, 22.14], [9.353, 6.978, 23.666], [5.721, 0.088, 20.051], [9.687, 8.113, 19.376], [4.101, 4.124, 21.66], [0.652, 9.583, 19.462], [7.603, 9.376, 21.655], [2.316, 6.598, 17.678], [4.101, 9.375, 21.658], [7.269, 2.142, 19.028], [2.351, 9.42, 23.615], [2.352, 0.29, 22.142], [0.604, 6.653, 21.852], [9.353, 0.29, 22.14], [5.853, 1.729, 23.666], [5.852, 4.17, 23.617], [7.592, -0.16, 17.893], [9.337, 5.362, 19.91], [7.603, 2.874, 23.241], [4.103, 1.402, 21.852], [0.727, 5.209, 17.923], [4.103, 6.651, 21.855], [7.601, 4.125, 21.658], [2.35, 4.169, 23.618], [7.809, 3.894, 19.659], [9.354, 5.539, 22.142], [7.823, 9.013, 19.485], [5.326, 4.442, 12.248], [7.73, 7.528, 18.023], [5.778, 0.892, 18.321], [3.883, 3.977, 19.403], [9.353, 4.168, 23.614], [2.422, -0.045, 20.063], [9.059, 1.313, 18.188], [5.854, 9.42, 23.614], [0.735, 4.105, 19.583], [9.506, 6.494, 17.894], [4.103, 2.874, 23.242], [8.943, 1.246, 15.19], [10.032, 8.676, 15.498], [8.831, 9.78, 14.224], [2.962, 6.624, 15.814], [2.502, 1.158, 17.714], [3.485, 8.288, 14.402], [0.668, 4.72, 14.793], [3.816, 3.737, 14.335], [8.086, 9.934, 8.745], [6.389, 8.589, 15.345], [2.556, 0.967, 14.763], [4.382, 10.026, 17.815]]}, "run_times": ["melt and quench of 2 cells with the learned potential PET-MAD, 64 runs (156 atoms): 1,989 to 6,281 s each on 4 vCPUs (AMD EPYC, Intel Xeon).", "r²SCAN relaxation, 124 runs (156 atoms): 122 to 889 s each on 16 vCPUs (AMD EPYC, Intel Xeon).", "HSE06 single point, 4 runs (156 atoms): 450 to 810 s each on 16 vCPUs (AMD EPYC, Intel Xeon)."]}